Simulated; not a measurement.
{"formula": "Sr2Sn3O8", "space_group": "P6_3mc", "property": "lattice thermal conductivity", "of": {"temperature_K": 300}, "method": {"name": "the phonons' Boltzmann equation with three-phonon, four-phonon and isotope scattering, and wave-like tunnelling between branches, on forces from r²SCAN", "program": "The DFT code, phono3py 4.13 and FourPhonon 1.3, with our own scripts for the force constants", "known_error": "In our test of r²SCAN near 300 K on 44 crystals that are bonded in three dimensions, it lay typically 13% above single crystals' measured values and 50% above polycrystals', and one in ten was off by a factor of 2."}, "notes": ["The crystal is taken as perfectly ordered, and any mixing of its elements on one kind of site, as in a solid solution, would usually lower the conductivity, and greatly if their masses differ widely.", "The conductivity is a mean over directions, for the perfect lattice as it is at 0 K, whether or not that survives to this temperature.", "The force constants were fitted to the forces in 54 randomly displaced supercells, with Born charges found by perturbation theory with r²SCAN.", "The strongest bonds set the cubic forces' share, which says little of a loosely held atom.", "The carriers' medians are weighted by the heat that each mode carries, and that of the free path needn't be the product of the other two. These medians follow whichever modes still carry the heat, so more scattering can raise them.", "Branches are counted from the lowest at each wavevector.", "The phonons' mesh has 245 wavevectors, and a listed mode's share of the heat is that of all its equivalent wavevectors together. The modes nearest Γ also stand for the longer waves that the mesh misses, so their shares, and those of the lowest frequencies, depend on the mesh.", "Tunnelling between branches is in the conductivity, and is left out of the shares of the heat and of the medians.", "An element's sites are numbered in the order in which the structure lists them.", "Wavevectors q are in the reciprocal axes of the conventional cell.", "The values leave out spin–orbit coupling.", "The remaining notes are on the crystal's structure and ground state.", "The gap in r²SCAN is typically 20 to 30% too narrow, by our tests."], "caution": "The crystal's structure or ground state is in some doubt; see the notes after the results.", "structure": {"cell": {"a": 6.429, "c": 11.265}, "sites": [["Sr", "2b", "1/3", "2/3", 0], ["Sr", "2b", "1/3", "2/3", 0.3971], ["Sn", "6c", 0.1644, 0.8356, 0.6816], ["O", "2a", 0, 0, 0.083], ["O", "2b", "1/3", "2/3", 0.7815], ["O", "6c", 0.1568, 0.8432, 0.2706], ["O", "6c", 0.4758, 0.5242, 0.5818]], "relaxed_in": "r²SCAN", "starting_structure": "a calculated one from the Alexandria database"}, "values": {"conductivity_W_per_m_K": 4.8, "conductivity_by_axis_W_per_m_K": {"a": 5.2, "b": 5.2, "c": 4.0}, "isotopically_pure_conductivity_W_per_m_K": 4.8, "conductivity_in_100_nm_grains_W_per_m_K": 3.2, "conductivity_by_axis_within_one_100_nm_grain_W_per_m_K": {"a": 3.6, "b": 3.6, "c": 2.5}, "frequency_below_which_heat_is_carried_in_100_nm_grains_cm-1": {"50%": 60, "90%": 208}, "percent_of_heat_by_the_lowest_three_branches_in_100_nm_grains": 46, "lattice_thermal_diffusivity_mm2_per_s": 2.3, "isochoric_heat_capacity_MJ_per_m3_K": 2.11, "heat_carriers": {"median_free_path_nm": 39, "median_speed_km_per_s": 2.4, "median_lifetime_ps": 15, "percent_of_heat_capacity_that_carries_half_the_heat": 0.87}, "frequency_below_which_heat_is_carried_cm-1": {"50%": 54, "90%": 156}, "percent_of_heat_by_frequency_cm-1": {"0 to 50": 48, "50 to 100": 36, "100 to 150": 6, "150 to 200": 4, "200 to 250": 1, "250 to 300": 1, "over 300": 5}, "percent_of_heat_by_branch": {"1": 18, "2": 21, "3": 17, "4": 13, "5": 12, "6": 3, "7 to 78": 17}, "modes_that_carry_the_most_heat": [{"branch": 4, "at": "q = (1/7, 0, 1/5)", "equivalent_wavevectors": 12, "frequency_cm-1": 54, "speed_km_per_s": 5.1, "lifetime_ps": 17, "percent_of_heat": 8.1}, {"branch": 3, "at": "q = (1/7, 0, 0)", "equivalent_wavevectors": 6, "frequency_cm-1": 48, "speed_km_per_s": 5.3, "lifetime_ps": 23, "percent_of_heat": 7.3}, {"branch": 2, "at": "q = (1/7, 0, 1/5)", "equivalent_wavevectors": 12, "frequency_cm-1": 26, "speed_km_per_s": 2.7, "lifetime_ps": 36, "percent_of_heat": 4.9}, {"branch": 1, "at": "q = (1/7, 0, 1/5)", "equivalent_wavevectors": 12, "frequency_cm-1": 26, "speed_km_per_s": 2.4, "lifetime_ps": 39, "percent_of_heat": 4.0}, {"branch": 1, "at": "q = (1/7, 0, 0)", "equivalent_wavevectors": 6, "frequency_cm-1": 16, "speed_km_per_s": 2.1, "lifetime_ps": 71, "percent_of_heat": 3.5}, {"branch": 3, "at": "q = (0, 0, 1/5)", "equivalent_wavevectors": 2, "frequency_cm-1": 29, "speed_km_per_s": 4.9, "lifetime_ps": 56, "percent_of_heat": 3.5}, {"branch": 2, "at": "q = (1/7, 0, 0)", "equivalent_wavevectors": 6, "frequency_cm-1": 23, "speed_km_per_s": 2.4, "lifetime_ps": 52, "percent_of_heat": 3.4}, {"branch": 5, "at": "q = (1/7, 0, 2/5)", "equivalent_wavevectors": 12, "frequency_cm-1": 68, "speed_km_per_s": 4.3, "lifetime_ps": 11, "percent_of_heat": 2.8}], "heat_capacity_weighted_anharmonic_linewidth_percent_of_frequency": 1.7, "cubic_forces_at_classical_thermal_displacements_percent_of_harmonic": 16, "four_phonon_percent_of_heat_carrying_phonons_scattering": 3, "tunnelling_percent_of_conductivity": 7}, "ground_state": {"method": "r²SCAN", "program": "dft", "energy_above_hull_meV_per_atom": 126, "magnetic_order": "none"}, "notes_on_the_results": {"notes": ["The conductivity would be 3% higher without four-phonon scattering, and unchanged in the relaxation-time approximation.", "Our own correction for the longest sound waves, which phono3py's mesh samples poorly, gives 14% of the conductivity.", "The grains' walls are taken to scatter every phonon. The conductivity in grains includes 0.33 W/(m K) of tunnelling, which was calculated again with the walls' scattering added to the modes' widths. The values by axis within one grain include tunnelling.", "Tunnelling isn't calculated again for the mean values without four-phonon scattering and with one isotope of each element, but is held at 0.33 W/(m K).", "By the fitted force constants, the lowest optical mode at Γ is 47 cm⁻¹, moving the atoms mostly perpendicular to c, with 67% of its kinetic energy on Sn, 20% on O and 13% on Sr (12% on Sr1); and the lowest mode of the waves that double the cell, at A, is 28 cm⁻¹, moving the atoms mostly perpendicular to c, with 57% of its kinetic energy on Sn, 24% on Sr (13% on Sr1 and 10% on Sr2) and 19% on O. Under 40 cm⁻¹ the fit can be off by tens of cm⁻¹, and can hide a weak instability. A mode can be low because its atoms are heavy, so these shares needn't show which atom is held most loosely.", "A separate calculation of its harmonic spectrum, by frozen waves, found no imaginary mode at its own wavevectors.", "The remaining notes are on the crystal's structure and ground state.", "Another structure of this formula, one built by analogy in space group C2/m, lies 106 meV per atom below the crystal."]}, "run_times": {"this_property": ["Drawing of randomly displaced supercells: 2 s on 4 vCPUs (Intel Xeon).", "r²SCAN single point, 54 runs: from 9 s (78 atoms, 4 k-points) to 39 s (130 atoms, 4 k-points) on 16 vCPUs, summing to 17 min.", "r²SCAN single point, 4 runs: from 20 s (104 atoms, 1 k-point) to 22 s (78 atoms, 2 k-points) on 4 vCPUs (AMD EPYC), summing to 84 s.", "r²SCAN DFPT permittivity and Born charges with their ground state (26 atoms, 75 k-points, further k-points of its own for the field's response): 33 s on 16 vCPUs (AMD EPYC).", "phono3py and FourPhonon, phonon Boltzmann transport with three-phonon scattering and randomly sampled four-phonon processes, after a fit of force constants to given forces (26 atoms, 245 three-phonon q-points): 4.4 min on 16 vCPUs (AMD EPYC).", "Together these used 5.9 vCPU-hours."]}}